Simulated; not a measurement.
{"material": "NiGe on GaAs(001)", "family": "semiconductors under one contact", "design": {"semiconductor": "GaAs", "face": "(001)", "contact": "NiGe"}, "name": "NiGe on GaAs(001)", "semiconductor": "GaAs", "semiconductor_face": "(001)", "contact": "NiGe", "contact_structure": "MnP type", "contact_space_group": "Pnma", "spin": "none, so any magnetic order is left out", "terminating_element": null, "segregated_element": null, "method": "Periodic cells of alternating semiconductor and contact, each with two interfaces and its own orientation of the contact, which takes the strain. The learned potential PET-MAD chose each cell's endings and arrangement. Our DFT code then relaxed all but the semiconductor's middle in r²SCAN (PAW, 480 eV). A barrier joins r²SCAN's Fermi level to the bulk's HSE06 band edges through the electrostatic potential in that middle, with spin–orbit coupling in the valence edge. It and the interface energy are means of the cell's two interfaces. The interface energy is against the bulk semiconductor and the strained contact, whose strain energy is the learned potential's, at the chemical potentials given, which are in the middle of any range that is left free, and against the pure element for any added atoms. That with no reservoir has each cell at the potentials that favour it least, of those that the two crystals allow. A relaxation has settled once its forces are under 0.12 eV/Å and the next step promises under 0.03 eV, or once they are under 0.35 eV/Å and two steps have gained under 0.03 eV.", "check_against_measurements": {"summary": "The calculated electron barriers were compared with 84 published values, for cleanly laid metals and a few silicides on 16 semiconductors, and their difference between two semiconductors under one contact was 0.42 eV off (root mean square), or 0.38 eV without two partly finished cases. Diamond, SiC, GaN and ZnO were then set aside, as their barriers had been 0.6 to 1.2 eV off in separate checks of changing the contact, and on the other eleven it was 0.30 eV off, against 0.58 eV for predicting none, with barriers that were 0.16 eV too low on average, and nearly 0.4 eV on ZnS, ZnTe and CdTe. The difference between two contacts on one III–V crystal was worse than predicting none, and so was that between two nitrides or other such compounds on Si or Ge. On Ge, counting a later comparison, six of the seven contacts that were calculated under 0.35 eV measure 0.49 to 0.60. The ordered alloys, InAs, GaSb, AlSb, AlP, BP, BAs, BeTe, CdSe, the polar faces of CdS, compound contacts on any of these but Si and Ge, hole barriers, interface energies and the effect of changing the face are unchecked.", "properties": {"electron barrier": {"bar": "missed, with an error in a change of 0.42 eV, against a bar of 0.40 and 1.50 for predicting no change, once two partly finished cases are counted", "least_change_taken_as_resolved": "0.45 eV"}}, "failed": {"a barrier's change between two contacts on one III–V crystal": "an error in a change of 0.22 eV, against a bar of 0.40 and 0.17 for predicting no change", "a barrier's change between two nitrides or other such compounds on Si or Ge": "an error in a change of 0.36 eV, against a bar of 0.40 and 0.26 for predicting no change"}}, "notes": ["arsenic's chemical potential is against its layers as r²SCAN relaxed them, which lie much further apart than in grey arsenic", "every interface is clean and at 0 K; the search lets the outer 3 to 4 Å of each crystal mix, which for a reactive metal can take up most or all of the contact, as that may be only 11 Å thick", "the search is short and can miss the lowest arrangement, and the barriers have no image lowering or band bending", "the k-mesh is shifted to leave out the zone's centre, so states at a band's very edge aren't sampled; a negative barrier means that the Fermi level lies in the band, and its size is rough", "VASP supplied the band edges' small steps from the k-mesh to the true extrema, and the spin–orbit shift"], "caution": "Some of these results are doubtful; see the notes after them.", "electron_barrier_eV": 0.67, "hole_barrier_eV": 0.56, "hse06_band_gap_eV": 1.23, "interface_energy_J_per_m2": 1.24, "interface_energy_with_no_reservoir_J_per_m2": 1.66, "values_are": "means over the cells", "cells_without_a_result": 0, "barrier_standard_error_eV": 0.07, "barrier_standard_error_is": "from the 0.14 eV by which such a contact's cells usually scatter", "chemical_potentials_against_the_elements_eV": {"Ga": -0.45, "As": -0.45, "Ni": -0.26, "Ge": -0.26}, "cells": [{"contact_face": "(100)", "contact_strains_percent": [1.1, -4.7], "area_angstrom2": 96.5, "formula": "As54Ga48Ge50Ni60", "electron_barrier_eV": 0.6, "hole_barrier_eV": 0.63, "interface_energy_J_per_m2": 1.23, "k_mesh": [4, 4, 1], "largest_force_eV_per_angstrom": 0.054, "relaxation_settled": true, "thickest_mixed_layer_angstrom": 0.0, "contact_atoms": 110, "contact_atoms_over_3.6_angstrom_from_the_semiconductors": 75, "structure_from_the_learned_potential": {"lattice_angstrom": [[4.01, 8.019, 0.0], [-8.019, 8.019, 0.0], [2.689, -1.354, 39.146]], "species": ["Ni", "Ni", "Ni", "Ni", "Ni", "Ni", "Ni", "Ni", "Ni", "Ni", "Ge", "Ge", "Ge", "Ge", "Ge", "Ge", "Ge", "Ge", "Ge", "Ge", "Ni", "Ni", "Ni", "Ni", "Ni", "Ni", "Ni", "Ni", "Ni", "Ni", "As", "As", "As", "As", "As", "As", "Ga", "Ga", "Ga", "Ga", "Ga", "Ga", "As", "As", "As", "As", "As", "As", "Ga", "Ga", "Ga", "Ga", "Ga", "Ga", "As", "As", "As", "As", "As", "As", "Ga", "Ga", "Ga", "Ga", "Ga", "Ga", "As", "As", "As", "As", "As", "As", "Ga", "Ga", "Ga", "Ga", "Ga", "Ga", "As", "As", "As", "As", "As", "As", "Ga", "Ga", "Ga", "Ga", "Ga", "Ga", "As", "As", "As", "As", "As", "As", "Ga", "Ga", "Ga", "Ga", "Ga", "Ga", "As", "As", "As", "As", "As", "As", "Ga", "Ga", "Ga", "Ga", "Ga", "Ga", "As", "As", "As", "As", "As", "As", "Ga", "Ga", "Ga", "Ga", "Ga", "Ga", "As", "As", "As", "As", "As", "As", "Ni", "Ni", "Ni", "Ni", "Ni", "Ni", "Ni", "Ni", "Ni", "Ni", "Ge", "Ge", "Ge", "Ge", "Ge", "Ge", "Ge", "Ge", "Ge", "Ge", "Ni", "Ni", "Ni", "Ni", "Ni", "Ni", "Ni", "Ni", "Ni", "Ni", "Ge", "Ge", "Ge", "Ge", "Ge", "Ge", "Ge", "Ge", "Ge", "Ge", "Ni", "Ni", "Ni", "Ni", "Ni", "Ni", "Ni", "Ni", "Ni", "Ni", "Ge", "Ge", "Ge", "Ge", "Ge", "Ge", "Ge", "Ge", "Ge", "Ge", "Ni", "Ni", "Ni", "Ni", "Ni", "Ni", "Ni", "Ni", "Ni", "Ni", "Ge", "Ge", "Ge", "Ge", "Ge", "Ge", "Ge", "Ge", "Ge", "Ge"], "cartesian_positions_angstrom": [[-1.944, 5.869, -15.586], [-2.766, 9.19, -15.568], [-3.549, 12.345, -15.515], [3.697, 7.627, -15.486], [-1.072, 2.722, -15.451], [0.632, 4.945, -15.462], [-5.822, 6.53, -15.472], [-0.204, 8.255, -15.424], [-0.985, 11.372, -15.398], [-6.648, 9.833, -15.396], [-3.626, 7.202, -14.611], [-4.494, 10.403, -14.484], [2.842, 5.686, -14.442], [1.938, 8.815, -14.416], [-2.759, 3.941, -14.406], [-0.484, 6.377, -13.875], [-6.764, 7.995, -13.752], [-2.145, 12.767, -13.708], [-1.337, 9.645, -13.696], [0.335, 3.282, -13.564], [-2.631, 5.844, -13.047], [-3.462, 8.884, -13.027], [-5.063, 6.684, -12.925], [-4.269, 12.12, -12.854], [1.283, 5.297, -12.823], [3.127, 7.57, -12.793], [0.37, 8.23, -12.763], [-1.856, 2.448, -12.742], [-0.286, 11.726, -12.747], [-5.944, 9.949, -12.674], [-0.088, 1.414, -11.551], [-4.16, 13.901, -11.395], [-3.922, 10.353, -11.352], [0.136, 9.996, -11.28], [0.036, 6.45, -11.242], [-4.043, 5.514, -11.237], [-6.0, 9.976, -10.04], [-2.124, 14.039, -9.992], [-2.0, 6.014, -9.956], [-1.939, 10.053, -9.888], [-1.88, 2.042, -9.857], [2.007, 5.988, -9.838], [-6.011, 8.011, -8.574], [1.948, 3.936, -8.543], [-2.043, 8.018, -8.529], [-2.014, 12.059, -8.508], [-1.941, 4.043, -8.487], [2.029, 8.029, -8.48], [-4.04, 12.009, -7.119], [-4.032, 8.019, -7.097], [-0.008, 8.023, -7.106], [-4.005, 4.021, -7.107], [-7.999, 8.017, -7.089], [0.021, 4.003, -7.042], [0.007, 1.992, -5.652], [0.005, 6.019, -5.664], [-0.005, 10.026, -5.689], [-4.006, 6.012, -5.681], [-4.02, 10.025, -5.681], [-4.01, 14.027, -5.687], [-6.015, 6.015, -4.253], [-6.015, 10.024, -4.253], [2.005, 6.015, -4.253], [-2.005, 2.005, -4.253], [-2.005, 6.015, -4.253], [-2.005, 10.024, -4.253], [-6.015, 8.019, -2.835], [2.005, 4.01, -2.835], [2.005, 8.019, -2.835], [-2.005, 4.01, -2.835], [-2.005, 8.019, -2.835], [-2.005, 12.029, -2.835], [-4.01, 4.01, -1.418], [-4.01, 8.019, -1.418], [-4.01, 12.029, -1.418], [0.0, 0.0, -1.418], [0.0, 4.01, -1.418], [0.0, 8.019, -1.418], [-4.01, 6.015, 0.0], [-4.01, 10.024, 0.0], [-4.01, 14.034, 0.0], [0.0, 2.005, 0.0], [0.0, 6.015, 0.0], [0.0, 10.024, 0.0], [-2.005, 2.005, 1.418], [-2.005, 6.015, 1.418], [-2.005, 10.024, 1.418], [-6.015, 6.015, 1.418], [-6.015, 10.024, 1.418], [2.005, 6.015, 1.418], [-2.005, 4.01, 2.835], [-2.005, 8.019, 2.835], [-2.005, 12.029, 2.835], [-6.015, 8.019, 2.835], [2.005, 4.01, 2.835], [2.005, 8.019, 2.835], [0.0, 0.0, 4.253], [0.0, 4.01, 4.253], [0.0, 8.019, 4.253], [-4.01, 4.01, 4.253], [-4.01, 8.019, 4.253], [-4.01, 12.029, 4.253], [0.012, 2.014, 5.68], [-0.024, 6.016, 5.667], [0.01, 10.033, 5.68], [-4.026, 6.009, 5.687], [-3.99, 10.018, 5.677], [-4.019, 14.024, 5.679], [-1.99, 10.033, 7.078], [-2.017, 6.024, 7.091], [1.979, 5.995, 7.081], [-1.973, 2.04, 7.112], [-2.032, 14.034, 7.114], [-6.005, 10.035, 7.109], [2.021, 8.004, 8.468], [-6.076, 8.03, 8.522], [-2.059, 11.999, 8.529], [-2.022, 8.038, 8.526], [-1.911, 4.064, 8.547], [1.982, 4.009, 8.567], [-4.0, 4.057, 9.784], [0.009, 8.052, 9.858], [-4.049, 8.065, 9.892], [-4.064, 15.917, 9.973], [-4.046, 11.997, 9.997], [0.045, 3.974, 10.094], [0.263, 10.07, 11.188], [-4.115, 6.038, 11.21], [0.749, 6.18, 11.318], [-4.583, 9.975, 11.397], [-0.301, 1.894, 11.405], [-3.745, 13.952, 11.499], [-0.05, 7.974, 12.684], [-6.428, 9.585, 12.8], [-5.752, 6.132, 12.815], [-4.028, 8.234, 12.823], [2.479, 6.682, 12.816], [-4.704, 11.813, 12.855], [1.803, 10.123, 12.871], [0.711, 4.548, 12.91], [-0.76, 10.798, 13.029], [-3.182, 5.275, 13.089], [-1.951, 8.952, 13.641], [-1.036, 5.945, 13.642], [-2.51, 12.143, 13.739], [-7.359, 7.56, 13.736], [-0.132, 2.687, 13.931], [1.481, 8.253, 14.364], [-4.878, 9.899, 14.451], [2.277, 5.068, 14.52], [-3.267, 3.459, 14.563], [-4.256, 6.659, 14.566], [-0.729, 7.638, 15.399], [-2.364, 14.029, 15.432], [0.074, 4.55, 15.477], [-7.099, 9.241, 15.488], [-1.511, 10.77, 15.499], [3.171, 7.053, 15.486], [-4.022, 11.816, 15.526], [-3.261, 8.58, 15.55], [-1.647, 2.098, 15.557], [-2.469, 5.453, 15.57], [0.179, 9.515, 16.534], [-4.682, 4.731, 16.551], [-5.46, 7.957, 16.573], [-6.248, 11.218, 16.535], [0.976, 6.45, 16.528], [-2.184, 7.189, 17.187], [-3.029, 10.37, 17.186], [-3.83, 13.603, 17.16], [-0.584, 0.738, 17.196], [-1.418, 3.974, 17.157], [-0.043, 7.8, 18.227], [-0.848, 10.984, 18.198], [-5.669, 6.191, 18.204], [-6.462, 9.425, 18.195], [0.757, 4.626, 18.19], [-3.916, 8.428, 18.25], [-4.72, 11.663, 18.238], [2.502, 6.837, 18.242], [1.707, 10.039, 18.227], [-3.123, 5.228, 18.239], [-1.742, 9.061, 19.269], [-2.542, 12.274, 19.265], [-7.353, 7.464, 19.264], [-0.132, 2.672, 19.252], [-0.947, 5.857, 19.28], [-4.156, 6.655, 19.903], [-4.948, 9.883, 19.891], [2.269, 5.071, 19.904], [1.473, 8.265, 19.909], [-3.345, 3.443, 19.892], [-0.714, 7.636, 20.93], [-1.509, 10.837, 20.922], [-2.318, 14.059, 20.934], [-7.119, 9.237, 20.908], [0.104, 4.42, 20.928], [-3.27, 8.609, 20.946], [-4.056, 11.825, 20.964], [3.169, 7.008, 20.982], [-1.639, 2.178, 20.951], [-2.469, 5.378, 20.966], [0.215, 9.595, 21.987], [-4.656, 4.765, 21.999], [-5.418, 7.995, 21.99], [-6.199, 11.134, 21.978], [0.999, 6.377, 21.997], [-2.306, 7.182, 22.599], [-3.042, 10.371, 22.605], [-3.841, 13.589, 22.65], [-0.593, 0.782, 22.638], [-1.445, 3.906, 22.61]]}, "structure_relaxed_in_r2scan": {"lattice_angstrom": [[4.01, 8.019, 0.0], [-8.019, 8.019, 0.0], [2.697, -1.347, 39.153]], "species": ["Ni", "Ni", "Ni", "Ni", "Ni", "Ni", "Ni", "Ni", "Ni", "Ni", "Ge", "Ge", "Ge", "Ge", "Ge", "Ge", "Ge", "Ge", "Ge", "Ge", "Ni", "Ni", "Ni", "Ni", "Ni", "Ni", "Ni", "Ni", "Ni", "Ni", "As", "As", "As", "As", "As", "As", "Ga", "Ga", "Ga", "Ga", "Ga", "Ga", "As", "As", "As", "As", "As", "As", "Ga", "Ga", "Ga", "Ga", "Ga", "Ga", "As", "As", "As", "As", "As", "As", "Ga", "Ga", "Ga", "Ga", "Ga", "Ga", "As", "As", "As", "As", "As", "As", "Ga", "Ga", "Ga", "Ga", "Ga", "Ga", "As", "As", "As", "As", "As", "As", "Ga", "Ga", "Ga", "Ga", "Ga", "Ga", "As", "As", "As", "As", "As", "As", "Ga", "Ga", "Ga", "Ga", "Ga", "Ga", "As", "As", "As", "As", "As", "As", "Ga", "Ga", "Ga", "Ga", "Ga", "Ga", "As", "As", "As", "As", "As", "As", "Ga", "Ga", "Ga", "Ga", "Ga", "Ga", "As", "As", "As", "As", "As", "As", "Ni", "Ni", "Ni", "Ni", "Ni", "Ni", "Ni", "Ni", "Ni", "Ni", "Ge", "Ge", "Ge", "Ge", "Ge", "Ge", "Ge", "Ge", "Ge", "Ge", "Ni", "Ni", "Ni", "Ni", "Ni", "Ni", "Ni", "Ni", "Ni", "Ni", "Ge", "Ge", "Ge", "Ge", "Ge", "Ge", "Ge", "Ge", "Ge", "Ge", "Ni", "Ni", "Ni", "Ni", "Ni", "Ni", "Ni", "Ni", "Ni", "Ni", "Ge", "Ge", "Ge", "Ge", "Ge", "Ge", "Ge", "Ge", "Ge", "Ge", "Ni", "Ni", "Ni", "Ni", "Ni", "Ni", "Ni", "Ni", "Ni", "Ni", "Ge", "Ge", "Ge", "Ge", "Ge", "Ge", "Ge", "Ge", "Ge", "Ge"], "cartesian_positions_angstrom": [[-1.942, 5.845, -15.586], [-2.773, 9.206, -15.561], [-3.546, 12.33, -15.512], [3.698, 7.621, -15.495], [-1.076, 2.724, -15.454], [0.612, 4.928, -15.494], [-5.829, 6.522, -15.472], [-0.227, 8.284, -15.43], [-0.998, 11.354, -15.382], [-6.668, 9.831, -15.396], [-3.62, 7.179, -14.634], [-4.519, 10.401, -14.449], [2.82, 5.675, -14.461], [1.928, 8.795, -14.417], [-2.764, 3.916, -14.384], [-0.467, 6.396, -13.912], [-6.763, 7.984, -13.755], [-2.165, 12.739, -13.696], [-1.356, 9.63, -13.648], [0.334, 3.282, -13.557], [-2.594, 5.853, -13.062], [-3.494, 8.834, -13.039], [-5.069, 6.652, -12.944], [-4.288, 12.154, -12.819], [1.252, 5.303, -12.849], [3.134, 7.569, -12.779], [0.367, 8.206, -12.759], [-1.818, 2.395, -12.744], [-0.294, 11.771, -12.729], [-5.976, 9.938, -12.662], [-0.078, 1.406, -11.517], [-4.125, 13.934, -11.369], [-3.901, 10.334, -11.381], [0.082, 10.001, -11.308], [0.052, 6.412, -11.229], [-4.005, 5.529, -11.243], [-5.96, 9.984, -10.046], [-2.095, 14.062, -9.987], [-1.98, 6.016, -9.937], [-1.947, 10.062, -9.874], [-1.911, 2.064, -9.895], [2.017, 5.999, -9.827], [-6.002, 8.03, -8.55], [1.956, 3.936, -8.527], [-2.036, 8.022, -8.51], [-2.001, 12.076, -8.495], [-1.942, 4.043, -8.473], [2.033, 8.052, -8.478], [-4.03, 12.007, -7.112], [-4.024, 8.024, -7.089], [-0.004, 8.031, -7.102], [-3.997, 4.027, -7.094], [-7.996, 8.028, -7.087], [0.026, 4.002, -7.039], [0.005, 1.995, -5.648], [0.008, 6.03, -5.666], [-0.002, 10.033, -5.677], [-4.008, 6.022, -5.667], [-4.013, 10.023, -5.668], [-4.012, 14.024, -5.685], [-6.015, 6.015, -4.253], [-6.015, 10.024, -4.253], [2.005, 6.015, -4.253], [-2.005, 2.005, -4.253], [-2.005, 6.015, -4.253], [-2.005, 10.024, -4.253], [-6.015, 8.019, -2.835], [2.005, 4.01, -2.835], [2.005, 8.019, -2.835], [-2.005, 4.01, -2.835], [-2.005, 8.019, -2.835], [-2.005, 12.029, -2.835], [-4.01, 4.01, -1.418], [-4.01, 8.019, -1.418], [-4.01, 12.029, -1.418], [0.0, 0.0, -1.418], [0.0, 4.01, -1.418], [0.0, 8.019, -1.418], [-4.01, 6.015, 0.0], [-4.01, 10.024, 0.0], [-4.01, 14.034, 0.0], [0.0, 2.005, 0.0], [0.0, 6.015, 0.0], [0.0, 10.024, 0.0], [-2.005, 2.005, 1.418], [-2.005, 6.015, 1.418], [-2.005, 10.024, 1.418], [-6.015, 6.015, 1.418], [-6.015, 10.024, 1.418], [2.005, 6.015, 1.418], [-2.005, 4.01, 2.835], [-2.005, 8.019, 2.835], [-2.005, 12.029, 2.835], [-6.015, 8.019, 2.835], [2.005, 4.01, 2.835], [2.005, 8.019, 2.835], [0.0, 0.0, 4.253], [0.0, 4.01, 4.253], [0.0, 8.019, 4.253], [-4.01, 4.01, 4.253], [-4.01, 8.019, 4.253], [-4.01, 12.029, 4.253], [0.02, 2.011, 5.664], [-0.01, 6.018, 5.661], [0.032, 10.034, 5.684], [-4.031, 6.009, 5.687], [-4.014, 10.02, 5.667], [-4.033, 14.028, 5.67], [-1.998, 10.024, 7.06], [-2.007, 6.026, 7.083], [1.98, 5.988, 7.093], [-1.954, 2.037, 7.114], [-2.046, 14.021, 7.106], [-6.011, 10.032, 7.104], [2.004, 8.004, 8.471], [-6.064, 8.025, 8.501], [-2.071, 11.984, 8.509], [-2.021, 8.041, 8.504], [-1.909, 4.068, 8.535], [1.984, 4.0, 8.563], [-4.008, 4.062, 9.774], [-0.01, 8.058, 9.883], [-4.042, 8.037, 9.891], [-4.053, 15.921, 9.958], [-4.045, 12.008, 10.019], [0.044, 3.97, 10.121], [0.219, 10.092, 11.183], [-4.045, 6.017, 11.207], [0.788, 6.178, 11.294], [-4.608, 9.958, 11.372], [-0.342, 1.882, 11.411], [-3.699, 13.984, 11.482], [-0.038, 7.901, 12.683], [-6.455, 9.569, 12.782], [-5.709, 6.114, 12.808], [-4.043, 8.287, 12.86], [2.503, 6.65, 12.809], [-4.685, 11.772, 12.845], [1.766, 10.129, 12.865], [0.721, 4.519, 12.874], [-0.766, 10.81, 13.044], [-3.156, 5.27, 13.105], [-1.929, 8.934, 13.597], [-1.024, 5.923, 13.607], [-2.508, 12.135, 13.71], [-7.338, 7.546, 13.695], [-0.149, 2.692, 13.902], [1.494, 8.25, 14.333], [-4.904, 9.887, 14.446], [2.269, 5.042, 14.502], [-3.274, 3.456, 14.573], [-4.24, 6.653, 14.559], [-0.732, 7.638, 15.391], [-2.368, 14.02, 15.419], [0.068, 4.542, 15.465], [-7.109, 9.248, 15.469], [-1.507, 10.779, 15.505], [3.189, 7.039, 15.456], [-4.012, 11.811, 15.505], [-3.246, 8.59, 15.534], [-1.634, 2.116, 15.552], [-2.453, 5.454, 15.566], [0.179, 9.522, 16.523], [-4.67, 4.742, 16.543], [-5.46, 7.967, 16.551], [-6.254, 11.229, 16.526], [0.983, 6.444, 16.5], [-2.193, 7.191, 17.187], [-3.041, 10.369, 17.187], [-3.84, 13.598, 17.156], [-0.599, 0.742, 17.186], [-1.424, 3.982, 17.167], [-0.027, 7.785, 18.224], [-0.848, 10.982, 18.195], [-5.656, 6.193, 18.199], [-6.46, 9.434, 18.185], [0.764, 4.634, 18.191], [-3.932, 8.422, 18.244], [-4.732, 11.66, 18.236], [2.49, 6.823, 18.232], [1.694, 10.035, 18.216], [-3.132, 5.226, 18.237], [-1.734, 9.042, 19.255], [-2.542, 12.27, 19.253], [-7.354, 7.455, 19.237], [-0.134, 2.675, 19.235], [-0.946, 5.853, 19.275], [-4.147, 6.642, 19.911], [-4.946, 9.879, 19.896], [2.262, 5.071, 19.92], [1.477, 8.255, 19.918], [-3.342, 3.438, 19.894], [-0.731, 7.629, 20.952], [-1.522, 10.83, 20.913], [-2.331, 14.056, 20.928], [-7.133, 9.22, 20.889], [0.084, 4.424, 20.941], [-3.262, 8.61, 20.944], [-4.051, 11.836, 20.967], [3.18, 7.012, 20.976], [-1.631, 2.183, 20.941], [-2.458, 5.374, 20.968], [0.211, 9.598, 21.977], [-4.662, 4.765, 21.996], [-5.428, 7.996, 21.981], [-6.221, 11.137, 21.953], [0.987, 6.386, 22.001], [-2.31, 7.183, 22.617], [-3.03, 10.374, 22.611], [-3.846, 13.614, 22.658], [-0.592, 0.797, 22.64], [-1.45, 3.903, 22.628]]}}, {"contact_face": "(100)", "contact_strains_percent": [-1.4, -2.3], "area_angstrom2": 96.5, "formula": "As54Ga48Ge50Ni60", "electron_barrier_eV": 0.51, "hole_barrier_eV": 0.71, "interface_energy_J_per_m2": 1.27, "k_mesh": [6, 2, 1], "largest_force_eV_per_angstrom": 0.06, "relaxation_settled": true, "thickest_mixed_layer_angstrom": 0.0, "contact_atoms": 110, "contact_atoms_over_3.6_angstrom_from_the_semiconductors": 74, "structure_from_the_learned_potential": {"lattice_angstrom": [[4.01, 4.01, 0.0], [-12.029, 12.029, 0.0], [4.004, -8.01, 39.17]], "species": ["Ni", "Ni", "Ni", "Ni", "Ni", "Ni", "Ni", "Ni", "Ni", "Ni", "Ge", "Ge", "Ge", "Ge", "Ge", "Ge", "Ge", "Ge", "Ge", "Ge", "Ni", "Ni", "Ni", "Ni", "Ni", "Ni", "Ni", "Ni", "Ni", "Ni", "As", "As", "As", "As", "As", "As", "Ga", "Ga", "Ga", "Ga", "Ga", "Ga", "As", "As", "As", "As", "As", "As", "Ga", "Ga", "Ga", "Ga", "Ga", "Ga", "As", "As", "As", "As", "As", "As", "Ga", "Ga", "Ga", "Ga", "Ga", "Ga", "As", "As", "As", "As", "As", "As", "Ga", "Ga", "Ga", "Ga", "Ga", "Ga", "As", "As", "As", "As", "As", "As", "Ga", "Ga", "Ga", "Ga", "Ga", "Ga", "As", "As", "As", "As", "As", "As", "Ga", "Ga", "Ga", "Ga", "Ga", "Ga", "As", "As", "As", "As", "As", "As", "Ga", "Ga", "Ga", "Ga", "Ga", "Ga", "As", "As", "As", "As", "As", "As", "Ga", "Ga", "Ga", "Ga", "Ga", "Ga", "As", "As", "As", "As", "As", "As", "Ni", "Ni", "Ni", "Ni", "Ni", "Ni", "Ni", "Ni", "Ni", "Ni", "Ge", "Ge", "Ge", "Ge", "Ge", "Ge", "Ge", "Ge", "Ge", "Ge", "Ni", "Ni", "Ni", "Ni", "Ni", "Ni", "Ni", "Ni", "Ni", "Ni", "Ge", "Ge", "Ge", "Ge", "Ge", "Ge", "Ge", "Ge", "Ge", "Ge", "Ni", "Ni", "Ni", "Ni", "Ni", "Ni", "Ni", "Ni", "Ni", "Ni", "Ge", "Ge", "Ge", "Ge", "Ge", "Ge", "Ge", "Ge", "Ge", "Ge", "Ni", "Ni", "Ni", "Ni", "Ni", "Ni", "Ni", "Ni", "Ni", "Ni", "Ge", "Ge", "Ge", "Ge", "Ge", "Ge", "Ge", "Ge", "Ge", "Ge"], "cartesian_positions_angstrom": [[-3.258, 10.693, -15.662], [-5.742, 13.183, -15.632], [1.391, 5.909, -15.511], [-8.102, 15.445, -15.521], [-6.071, 10.435, -15.581], [1.125, 3.156, -15.507], [-0.874, 8.288, -15.455], [-3.624, 7.944, -15.454], [-1.247, 5.606, -15.404], [-8.418, 12.749, -15.452], [-7.593, 8.794, -14.678], [-0.524, 1.511, -14.593], [-2.727, 3.954, -14.382], [-5.303, 6.365, -14.333], [-10.084, 11.233, -14.357], [-4.456, 9.658, -13.992], [-9.274, 14.303, -13.826], [-2.077, 7.256, -13.733], [-6.646, 12.032, -13.818], [0.375, 4.811, -13.688], [0.624, 2.652, -13.048], [-9.07, 9.557, -13.106], [-7.077, 7.295, -12.988], [-6.503, 9.857, -12.943], [-4.351, 4.608, -12.858], [-11.873, 12.018, -12.86], [-4.199, 7.692, -12.791], [-1.924, 2.278, -12.737], [-1.72, 5.181, -12.689], [-8.688, 12.203, -12.75], [-0.052, 6.603, -11.596], [-8.031, 14.096, -11.429], [-3.865, 9.7, -11.427], [-8.081, 10.45, -11.281], [-0.031, 1.591, -11.206], [-3.927, 6.086, -11.199], [-5.914, 10.028, -10.056], [1.896, 6.042, -9.997], [-9.971, 14.058, -9.916], [-6.072, 13.996, -9.906], [-1.884, 6.011, -9.896], [-1.967, 9.944, -9.846], [-6.039, 8.032, -8.574], [-1.964, 3.991, -8.525], [1.928, 4.04, -8.537], [-5.986, 11.983, -8.54], [-10.032, 12.028, -8.514], [-1.968, 7.974, -8.434], [3.985, 4.026, -7.124], [-8.017, 12.01, -7.108], [-4.041, 8.016, -7.105], [-8.009, 8.03, -7.099], [-3.967, 4.019, -7.063], [-0.0, 3.986, -7.055], [-8.016, 10.021, -5.674], [-8.024, 14.036, -5.702], [-4.009, 6.024, -5.67], [-4.008, 10.024, -5.687], [-0.006, 1.987, -5.663], [0.007, 6.009, -5.667], [-6.015, 6.015, -4.253], [-6.015, 10.024, -4.253], [-2.005, 2.005, -4.253], [-2.005, 6.015, -4.253], [-10.024, 10.024, -4.253], [-10.024, 14.034, -4.253], [-6.015, 8.019, -2.835], [-6.015, 12.029, -2.835], [-2.005, 4.01, -2.835], [-2.005, 8.019, -2.835], [-10.024, 12.029, -2.835], [2.005, 4.01, -2.835], [-4.01, 4.01, -1.418], [-4.01, 8.019, -1.418], [0.0, 0.0, -1.418], [0.0, 4.01, -1.418], [-8.019, 8.019, -1.418], [-8.019, 12.029, -1.418], [-4.01, 6.015, 0.0], [-4.01, 10.024, 0.0], [0.0, 2.005, 0.0], [0.0, 6.015, 0.0], [-8.019, 10.024, 0.0], [-8.019, 14.034, 0.0], [-2.005, 2.005, 1.418], [-2.005, 6.015, 1.418], [-10.024, 10.024, 1.418], [2.005, 2.005, 1.418], [-6.015, 6.015, 1.418], [-6.015, 10.024, 1.418], [-2.005, 4.01, 2.835], [-2.005, 8.019, 2.835], [-10.024, 12.029, 2.835], [2.005, 4.01, 2.835], [-6.015, 8.019, 2.835], [-6.015, 12.029, 2.835], [0.0, 0.0, 4.253], [0.0, 4.01, 4.253], [-8.019, 8.019, 4.253], [-8.019, 12.029, 4.253], [-4.01, 4.01, 4.253], [-4.01, 8.019, 4.253], [-0.016, 1.998, 5.662], [0.003, 6.01, 5.7], [-8.008, 10.024, 5.669], [-8.022, 14.04, 5.666], [-4.011, 6.017, 5.673], [-4.008, 10.025, 5.686], [1.983, 2.005, 7.054], [-10.014, 10.068, 7.063], [-6.003, 6.028, 7.099], [-6.017, 9.996, 7.106], [-2.023, 6.018, 7.108], [2.022, 5.992, 7.123], [-6.053, 12.067, 8.435], [-2.001, 4.002, 8.516], [-2.044, 8.049, 8.537], [2.037, 3.934, 8.534], [-10.04, 12.071, 8.524], [-5.999, 7.997, 8.574], [-4.087, 12.076, 9.85], [-0.034, 7.969, 9.905], [-8.018, 12.146, 9.89], [0.028, 4.059, 9.918], [-7.992, 15.926, 9.991], [-4.0, 8.122, 10.048], [-7.948, 10.112, 11.208], [-0.408, 1.969, 11.206], [-3.577, 5.959, 11.277], [0.068, 6.004, 11.424], [-4.327, 10.167, 11.424], [-7.44, 13.984, 11.586], [-8.853, 12.316, 12.688], [-1.823, 5.348, 12.747], [-11.752, 12.11, 12.741], [-6.328, 9.837, 12.789], [-2.013, 2.165, 12.855], [-4.173, 7.541, 12.939], [-9.44, 9.684, 12.856], [-6.738, 6.964, 12.983], [0.651, 2.632, 13.044], [-4.471, 4.968, 13.102], [-9.22, 14.411, 13.688], [-1.998, 7.392, 13.815], [-6.777, 11.955, 13.734], [0.275, 4.764, 13.824], [-4.369, 9.584, 13.994], [-2.797, 3.953, 14.354], [-7.669, 8.739, 14.324], [-10.076, 11.308, 14.384], [-5.238, 6.446, 14.67], [-0.492, 1.486, 14.592], [-1.283, 5.62, 15.446], [-8.426, 12.79, 15.401], [-6.088, 10.413, 15.452], [-5.744, 13.162, 15.453], [1.153, 3.134, 15.502], [-3.595, 7.966, 15.576], [1.413, 5.936, 15.519], [-8.122, 15.43, 15.509], [-0.85, 8.298, 15.628], [-3.338, 10.784, 15.658], [-0.954, 3.506, 16.54], [-3.314, 5.879, 16.61], [-5.756, 8.351, 16.598], [-8.176, 10.693, 16.489], [-10.523, 13.062, 16.524], [2.285, 4.272, 17.158], [-0.14, 6.667, 17.218], [-2.521, 9.126, 17.248], [-5.005, 11.544, 17.179], [-7.347, 13.867, 17.165], [0.692, 2.668, 18.166], [-1.703, 5.084, 18.218], [-4.148, 7.537, 18.219], [-6.576, 9.946, 18.202], [-8.924, 12.288, 18.18], [-2.028, 2.345, 18.247], [-4.449, 4.772, 18.292], [-6.906, 7.224, 18.284], [-9.26, 9.614, 18.24], [-11.652, 11.968, 18.231], [0.398, 4.758, 19.26], [-2.058, 7.195, 19.266], [-4.472, 9.635, 19.28], [-6.837, 12.03, 19.264], [-9.225, 14.393, 19.234], [-0.398, 1.55, 19.887], [-2.838, 3.965, 19.902], [-5.274, 6.421, 19.908], [-7.668, 8.827, 19.934], [-10.031, 11.214, 19.905], [1.202, 3.125, 20.882], [-1.251, 5.583, 20.874], [-3.676, 8.005, 20.92], [-6.082, 10.409, 20.936], [-8.436, 12.802, 20.926], [1.514, 5.884, 20.947], [-0.941, 8.33, 20.949], [-3.356, 10.726, 21.0], [-5.764, 13.138, 20.988], [-8.107, 15.485, 20.964], [-0.908, 3.501, 21.919], [-3.368, 5.884, 21.949], [-5.762, 8.308, 22.009], [-8.195, 10.706, 22.003], [-10.518, 13.046, 21.989], [2.327, 4.275, 22.569], [-0.145, 6.719, 22.557], [-2.52, 9.079, 22.628], [-4.99, 11.539, 22.645], [-7.359, 13.886, 22.68]]}, "structure_relaxed_in_r2scan": {"lattice_angstrom": [[4.01, 4.01, 0.0], [-12.029, 12.029, 0.0], [4.014, -8.025, 39.15]], "species": ["Ni", "Ni", "Ni", "Ni", "Ni", "Ni", "Ni", "Ni", "Ni", "Ni", "Ge", "Ge", "Ge", "Ge", "Ge", "Ge", "Ge", "Ge", "Ge", "Ge", "Ni", "Ni", "Ni", "Ni", "Ni", "Ni", "Ni", "Ni", "Ni", "Ni", "As", "As", "As", "As", "As", "As", "Ga", "Ga", "Ga", "Ga", "Ga", "Ga", "As", "As", "As", "As", "As", "As", "Ga", "Ga", "Ga", "Ga", "Ga", "Ga", "As", "As", "As", "As", "As", "As", "Ga", "Ga", "Ga", "Ga", "Ga", "Ga", "As", "As", "As", "As", "As", "As", "Ga", "Ga", "Ga", "Ga", "Ga", "Ga", "As", "As", "As", "As", "As", "As", "Ga", "Ga", "Ga", "Ga", "Ga", "Ga", "As", "As", "As", "As", "As", "As", "Ga", "Ga", "Ga", "Ga", "Ga", "Ga", "As", "As", "As", "As", "As", "As", "Ga", "Ga", "Ga", "Ga", "Ga", "Ga", "As", "As", "As", "As", "As", "As", "Ga", "Ga", "Ga", "Ga", "Ga", "Ga", "As", "As", "As", "As", "As", "As", "Ni", "Ni", "Ni", "Ni", "Ni", "Ni", "Ni", "Ni", "Ni", "Ni", "Ge", "Ge", "Ge", "Ge", "Ge", "Ge", "Ge", "Ge", "Ge", "Ge", "Ni", "Ni", "Ni", "Ni", "Ni", "Ni", "Ni", "Ni", "Ni", "Ni", "Ge", "Ge", "Ge", "Ge", "Ge", "Ge", "Ge", "Ge", "Ge", "Ge", "Ni", "Ni", "Ni", "Ni", "Ni", "Ni", "Ni", "Ni", "Ni", "Ni", "Ge", "Ge", "Ge", "Ge", "Ge", "Ge", "Ge", "Ge", "Ge", "Ge", "Ni", "Ni", "Ni", "Ni", "Ni", "Ni", "Ni", "Ni", "Ni", "Ni", "Ge", "Ge", "Ge", "Ge", "Ge", "Ge", "Ge", "Ge", "Ge", "Ge"], "cartesian_positions_angstrom": [[-3.299, 10.691, -15.643], [-5.764, 13.181, -15.61], [1.394, 5.925, -15.497], [-8.131, 15.453, -15.512], [-6.084, 10.418, -15.556], [1.114, 3.163, -15.488], [-0.874, 8.296, -15.432], [-3.624, 7.97, -15.439], [-1.241, 5.636, -15.371], [-8.422, 12.762, -15.441], [-7.636, 8.786, -14.63], [-0.513, 1.519, -14.586], [-2.72, 3.98, -14.365], [-5.302, 6.398, -14.367], [-10.091, 11.256, -14.352], [-4.483, 9.657, -13.954], [-9.296, 14.315, -13.818], [-2.068, 7.278, -13.709], [-6.665, 12.014, -13.808], [0.385, 4.826, -13.674], [0.604, 2.666, -13.022], [-9.137, 9.569, -13.067], [-7.049, 7.247, -12.987], [-6.535, 9.836, -12.922], [-4.354, 4.686, -12.822], [-11.872, 12.018, -12.849], [-4.174, 7.66, -12.753], [-1.948, 2.291, -12.714], [-1.696, 5.206, -12.669], [-8.689, 12.235, -12.74], [-0.059, 6.662, -11.599], [-8.012, 14.108, -11.433], [-3.849, 9.681, -11.409], [-8.081, 10.473, -11.267], [-0.026, 1.589, -11.187], [-3.926, 6.1, -11.13], [-5.922, 10.01, -10.084], [1.909, 6.059, -10.002], [-9.955, 14.056, -9.929], [-6.063, 13.978, -9.92], [-1.847, 5.989, -9.896], [-1.977, 9.936, -9.819], [-6.044, 8.036, -8.562], [-1.959, 3.987, -8.505], [1.926, 4.049, -8.542], [-5.984, 11.964, -8.538], [-10.026, 12.019, -8.516], [-1.964, 7.958, -8.422], [3.988, 4.027, -7.135], [-8.014, 12.002, -7.113], [-4.042, 8.01, -7.106], [-8.016, 8.025, -7.096], [-3.968, 4.009, -7.056], [0.009, 3.982, -7.053], [-8.017, 10.019, -5.668], [-8.023, 14.035, -5.704], [-4.01, 6.02, -5.664], [-4.006, 10.021, -5.683], [-0.003, 1.984, -5.66], [0.008, 6.003, -5.659], [-6.015, 6.015, -4.253], [-6.015, 10.024, -4.253], [-2.005, 2.005, -4.253], [-2.005, 6.015, -4.253], [-10.024, 10.024, -4.253], [-10.024, 14.034, -4.253], [-6.015, 8.019, -2.835], [-6.015, 12.029, -2.835], [-2.005, 4.01, -2.835], [-2.005, 8.019, -2.835], [-10.024, 12.029, -2.835], [2.005, 4.01, -2.835], [-4.01, 4.01, -1.418], [-4.01, 8.019, -1.418], [0.0, 0.0, -1.418], [0.0, 4.01, -1.418], [-8.019, 8.019, -1.418], [-8.019, 12.029, -1.418], [-4.01, 6.015, 0.0], [-4.01, 10.024, 0.0], [0.0, 2.005, 0.0], [0.0, 6.015, 0.0], [-8.019, 10.024, 0.0], [-8.019, 14.034, 0.0], [-2.005, 2.005, 1.418], [-2.005, 6.015, 1.418], [-10.024, 10.024, 1.418], [2.005, 2.005, 1.418], [-6.015, 6.015, 1.418], [-6.015, 10.024, 1.418], [-2.005, 4.01, 2.835], [-2.005, 8.019, 2.835], [-10.024, 12.029, 2.835], [2.005, 4.01, 2.835], [-6.015, 8.019, 2.835], [-6.015, 12.029, 2.835], [0.0, 0.0, 4.253], [0.0, 4.01, 4.253], [-8.019, 8.019, 4.253], [-8.019, 12.029, 4.253], [-4.01, 4.01, 4.253], [-4.01, 8.019, 4.253], [-0.021, 2.002, 5.66], [0.002, 6.011, 5.704], [-8.013, 10.024, 5.665], [-8.031, 14.042, 5.659], [-4.014, 6.017, 5.669], [-4.012, 10.028, 5.683], [1.978, 2.014, 7.053], [-10.024, 10.066, 7.056], [-6.008, 6.021, 7.097], [-6.023, 9.994, 7.106], [-2.03, 6.02, 7.114], [2.022, 5.994, 7.137], [-6.074, 12.072, 8.424], [-2.013, 4.009, 8.518], [-2.067, 8.052, 8.538], [2.043, 3.932, 8.542], [-10.046, 12.075, 8.505], [-5.998, 7.993, 8.564], [-4.097, 12.061, 9.824], [-0.055, 7.973, 9.922], [-8.044, 12.186, 9.898], [0.023, 4.078, 9.933], [-7.976, 15.943, 10.0], [-4.021, 8.114, 10.081], [-7.936, 10.112, 11.138], [-0.416, 1.977, 11.19], [-3.563, 5.957, 11.268], [0.072, 6.023, 11.434], [-4.349, 10.186, 11.41], [-7.38, 13.978, 11.601], [-8.832, 12.34, 12.674], [-1.802, 5.35, 12.743], [-11.747, 12.09, 12.723], [-6.368, 9.86, 12.755], [-2.019, 2.167, 12.851], [-4.201, 7.506, 12.923], [-9.357, 9.683, 12.825], [-6.785, 6.991, 12.988], [0.657, 2.615, 13.026], [-4.468, 4.904, 13.069], [-9.212, 14.423, 13.677], [-2.023, 7.375, 13.81], [-6.759, 11.966, 13.711], [0.278, 4.745, 13.822], [-4.374, 9.559, 13.957], [-2.782, 3.95, 14.355], [-7.638, 8.737, 14.368], [-10.058, 11.317, 14.37], [-5.251, 6.403, 14.633], [-0.491, 1.499, 14.59], [-1.278, 5.619, 15.445], [-8.402, 12.798, 15.373], [-6.067, 10.414, 15.444], [-5.741, 13.164, 15.434], [1.152, 3.126, 15.492], [-3.619, 7.956, 15.564], [1.414, 5.91, 15.516], [-8.114, 15.435, 15.5], [-0.856, 8.276, 15.613], [-3.346, 10.743, 15.648], [-0.951, 3.505, 16.521], [-3.318, 5.865, 16.582], [-5.766, 8.339, 16.567], [-8.16, 10.703, 16.478], [-10.505, 13.053, 16.496], [2.291, 4.266, 17.149], [-0.139, 6.656, 17.215], [-2.52, 9.109, 17.239], [-4.986, 11.549, 17.172], [-7.343, 13.865, 17.154], [0.708, 2.655, 18.154], [-1.714, 5.082, 18.217], [-4.159, 7.531, 18.21], [-6.557, 9.934, 18.194], [-8.918, 12.295, 18.186], [-2.018, 2.344, 18.228], [-4.444, 4.769, 18.281], [-6.892, 7.217, 18.272], [-9.25, 9.627, 18.231], [-11.643, 11.973, 18.215], [0.394, 4.758, 19.241], [-2.057, 7.193, 19.251], [-4.46, 9.63, 19.275], [-6.825, 12.026, 19.245], [-9.214, 14.398, 19.23], [-0.396, 1.556, 19.88], [-2.832, 3.959, 19.906], [-5.269, 6.41, 19.917], [-7.657, 8.832, 19.925], [-10.03, 11.221, 19.91], [1.201, 3.133, 20.884], [-1.248, 5.581, 20.875], [-3.673, 8.007, 20.928], [-6.073, 10.412, 20.939], [-8.419, 12.804, 20.924], [1.515, 5.867, 20.949], [-0.936, 8.311, 20.94], [-3.363, 10.735, 21.002], [-5.75, 13.136, 20.969], [-8.112, 15.496, 20.961], [-0.92, 3.492, 21.918], [-3.37, 5.876, 21.942], [-5.76, 8.307, 22.006], [-8.19, 10.701, 22.0], [-10.507, 13.058, 21.983], [2.323, 4.259, 22.589], [-0.149, 6.705, 22.574], [-2.512, 9.075, 22.635], [-4.993, 11.548, 22.659], [-7.342, 13.892, 22.677]]}}, {"contact_face": "(010)", "contact_strains_percent": [6.8, -2.3], "area_angstrom2": 64.3, "formula": "As36Ga32Ge36Ni38", "electron_barrier_eV": 0.79, "hole_barrier_eV": 0.43, "interface_energy_J_per_m2": 1.16, "k_mesh": [4, 4, 1], "largest_force_eV_per_angstrom": 0.1, "relaxation_settled": true, "thickest_mixed_layer_angstrom": 0.0, "contact_atoms": 74, "contact_atoms_over_3.6_angstrom_from_the_semiconductors": 48, "structure_from_the_learned_potential": {"lattice_angstrom": [[8.019, 0.0, 0.0], [0.0, 8.019, 0.0], [-3.485, 0.493, 39.578]], "species": ["Ni", "Ni", "Ge", "Ni", "Ge", "Ge", "Ge", "Ni", "Ni", "Ni", "Ge", "Ge", "Ge", "Ge", "Ni", "Ni", "Ni", "As", "As", "As", "As", "Ga", "Ga", "Ga", "Ga", "As", "As", "As", "As", "Ga", "Ga", "Ga", "Ga", "As", "As", "As", "As", "Ga", "Ga", "Ga", "Ga", "As", "As", "As", "As", "Ga", "Ga", "Ga", "Ga", "As", "As", "As", "As", "Ga", "Ga", "Ga", "Ga", "As", "As", "As", "As", "Ga", "Ga", "Ga", "Ga", "As", "As", "As", "As", "Ga", "Ga", "Ga", "Ga", "As", "As", "As", "As", "Ga", "Ga", "Ga", "Ga", "As", "As", "As", "As", "Ni", "Ni", "Ni", "Ge", "Ge", "Ge", "Ni", "Ni", "Ge", "Ge", "Ge", "Ge", "Ni", "Ni", "Ge", "Ni", "Ni", "Ge", "Ge", "Ge", "Ge", "Ni", "Ni", "Ni", "Ni", "Ni", "Ni", "Ni", "Ni", "Ge", "Ge", "Ge", "Ge", "Ge", "Ge", "Ge", "Ge", "Ni", "Ni", "Ni", "Ni", "Ni", "Ni", "Ni", "Ni", "Ge", "Ge", "Ge", "Ge", "Ge", "Ge", "Ge", "Ge", "Ni", "Ni", "Ni", "Ni"], "cartesian_positions_angstrom": [[7.826, 0.097, -14.908], [3.824, 4.134, -14.9], [7.654, 2.466, -14.863], [5.32, 1.644, -14.843], [3.591, 6.507, -14.786], [7.028, 5.74, -14.767], [3.007, 1.715, -14.766], [1.327, 5.587, -14.812], [1.194, 1.635, -13.31], [5.246, 5.766, -13.281], [5.542, 3.423, -13.281], [6.149, 0.037, -13.246], [2.165, 3.894, -13.235], [1.298, 7.342, -13.136], [3.758, 0.09, -12.969], [7.881, 3.991, -12.96], [3.94, 4.113, -11.833], [0.085, 5.837, -11.458], [7.895, 2.109, -11.445], [3.884, 1.862, -11.352], [3.993, 6.355, -11.337], [6.075, 6.125, -9.989], [5.904, 1.985, -9.945], [1.878, 1.962, -9.925], [1.974, 5.901, -9.915], [6.014, 4.055, -8.593], [1.971, 7.958, -8.53], [6.056, 0.027, -8.483], [2.021, 3.944, -8.48], [8.003, 4.015, -7.114], [4.001, 8.014, -7.121], [4.045, 4.009, -7.096], [0.02, 8.017, -7.057], [4.011, 6.017, -5.681], [4.016, 1.996, -5.682], [8.015, 6.004, -5.666], [8.018, 2.016, -5.67], [6.015, 2.005, -4.253], [6.015, 6.015, -4.253], [2.005, 2.005, -4.253], [2.005, 6.015, -4.253], [6.015, 4.01, -2.835], [6.015, 0.0, -2.835], [2.005, 4.01, -2.835], [2.005, 0.0, -2.835], [0.0, 0.0, -1.418], [0.0, 4.01, -1.418], [4.01, 0.0, -1.418], [4.01, 4.01, -1.418], [0.0, 2.005, 0.0], [0.0, 6.015, 0.0], [4.01, 2.005, 0.0], [4.01, 6.015, 0.0], [2.005, 6.015, 1.418], [2.005, 2.005, 1.418], [6.015, 6.015, 1.418], [6.015, 2.005, 1.418], [2.005, 0.0, 2.835], [2.005, 4.01, 2.835], [6.015, 0.0, 2.835], [6.015, 4.01, 2.835], [4.01, 4.01, 4.253], [4.01, 0.0, 4.253], [8.019, 4.01, 4.253], [8.019, 0.0, 4.253], [3.992, 6.014, 5.668], [4.016, 1.998, 5.681], [8.024, 6.018, 5.663], [8.016, 2.006, 5.683], [6.011, 5.997, 7.053], [2.006, 1.988, 7.102], [6.016, 2.009, 7.119], [1.993, 6.028, 7.11], [5.961, 7.974, 8.483], [2.088, 4.008, 8.5], [6.085, 4.042, 8.518], [1.92, 0.001, 8.577], [3.978, 0.134, 9.912], [0.111, 4.016, 9.911], [4.091, 4.164, 9.939], [7.88, 7.93, 9.99], [7.631, 1.99, 11.325], [4.1, 2.143, 11.342], [0.144, 5.893, 11.46], [3.933, 6.195, 11.477], [1.854, 1.996, 11.824], [1.998, 6.085, 12.951], [5.869, 2.178, 12.95], [6.659, 4.639, 13.131], [5.856, 7.773, 13.166], [2.072, 3.778, 13.212], [0.175, 0.666, 13.229], [4.336, 4.723, 13.268], [2.524, 0.393, 13.28], [0.205, 6.927, 14.747], [4.246, 2.926, 14.748], [7.475, 2.326, 14.754], [0.384, 4.602, 14.795], [4.316, 0.607, 14.824], [3.5, 6.28, 14.848], [1.821, 2.117, 14.873], [5.858, 6.125, 14.886], [5.996, 7.856, 16.474], [2.006, 3.827, 16.491], [6.673, 4.468, 16.47], [2.613, 0.464, 16.494], [5.808, 2.162, 16.483], [1.787, 6.16, 16.499], [4.332, 4.632, 16.466], [0.284, 0.655, 16.437], [5.841, 6.129, 18.104], [1.827, 2.117, 18.129], [4.336, 0.615, 18.116], [0.334, 4.631, 18.126], [3.515, 6.294, 18.127], [7.522, 2.284, 18.124], [4.163, 2.953, 18.13], [0.145, 6.979, 18.12], [5.983, 7.826, 19.776], [1.978, 3.822, 19.782], [6.644, 4.482, 19.771], [2.639, 0.469, 19.788], [5.814, 2.138, 19.766], [1.798, 6.156, 19.76], [4.313, 4.654, 19.792], [0.303, 0.642, 19.798], [5.832, 6.122, 21.431], [1.83, 2.12, 21.437], [4.341, 0.611, 21.458], [0.324, 4.627, 21.428], [3.486, 6.309, 21.44], [7.505, 2.295, 21.431], [4.181, 2.937, 21.43], [0.159, 6.948, 21.432], [5.999, 7.803, 23.086], [1.983, 3.837, 23.057], [6.638, 4.454, 23.068], [2.607, 0.457, 23.079], [5.83, 2.125, 23.107], [1.793, 6.168, 23.123], [4.308, 4.662, 23.057], [0.284, 0.649, 23.064]]}, "structure_relaxed_in_r2scan": {"lattice_angstrom": [[8.019, 0.0, 0.0], [0.0, 8.019, 0.0], [-3.467, 0.514, 39.659]], "species": ["Ni", "Ni", "Ge", "Ni", "Ge", "Ge", "Ge", "Ni", "Ni", "Ni", "Ge", "Ge", "Ge", "Ge", "Ni", "Ni", "Ni", "As", "As", "As", "As", "Ga", "Ga", "Ga", "Ga", "As", "As", "As", "As", "Ga", "Ga", "Ga", "Ga", "As", "As", "As", "As", "Ga", "Ga", "Ga", "Ga", "As", "As", "As", "As", "Ga", "Ga", "Ga", "Ga", "As", "As", "As", "As", "Ga", "Ga", "Ga", "Ga", "As", "As", "As", "As", "Ga", "Ga", "Ga", "Ga", "As", "As", "As", "As", "Ga", "Ga", "Ga", "Ga", "As", "As", "As", "As", "Ga", "Ga", "Ga", "Ga", "As", "As", "As", "As", "Ni", "Ni", "Ni", "Ge", "Ge", "Ge", "Ni", "Ni", "Ge", "Ge", "Ge", "Ge", "Ni", "Ni", "Ge", "Ni", "Ni", "Ge", "Ge", "Ge", "Ge", "Ni", "Ni", "Ni", "Ni", "Ni", "Ni", "Ni", "Ni", "Ge", "Ge", "Ge", "Ge", "Ge", "Ge", "Ge", "Ge", "Ni", "Ni", "Ni", "Ni", "Ni", "Ni", "Ni", "Ni", "Ge", "Ge", "Ge", "Ge", "Ge", "Ge", "Ge", "Ge", "Ni", "Ni", "Ni", "Ni"], "cartesian_positions_angstrom": [[7.814, 0.072, -14.971], [3.809, 4.108, -14.996], [7.645, 2.46, -14.897], [5.329, 1.622, -14.891], [3.53, 6.513, -14.824], [7.028, 5.724, -14.786], [3.008, 1.718, -14.782], [1.319, 5.567, -14.823], [1.164, 1.634, -13.36], [5.18, 5.748, -13.392], [5.552, 3.422, -13.363], [6.096, -0.038, -13.336], [2.189, 3.873, -13.272], [1.249, 7.346, -13.156], [3.705, 0.105, -12.967], [7.893, 4.027, -12.954], [3.978, 4.075, -11.872], [0.086, 5.841, -11.424], [7.961, 2.154, -11.426], [3.878, 1.851, -11.316], [4.019, 6.311, -11.346], [6.075, 6.114, -9.967], [5.936, 1.988, -9.962], [1.898, 1.998, -9.89], [1.988, 5.934, -9.902], [6.017, 4.047, -8.577], [1.965, 7.982, -8.507], [6.062, 0.035, -8.477], [2.029, 3.978, -8.452], [8.003, 4.019, -7.108], [4.003, 8.021, -7.12], [4.05, 4.016, -7.083], [0.015, 8.019, -7.039], [4.014, 6.026, -5.675], [4.018, 2.0, -5.679], [8.013, 6.002, -5.658], [8.018, 2.024, -5.664], [6.015, 2.005, -4.253], [6.015, 6.015, -4.253], [2.005, 2.005, -4.253], [2.005, 6.015, -4.253], [6.015, 4.01, -2.835], [6.015, 0.0, -2.835], [2.005, 4.01, -2.835], [2.005, 0.0, -2.835], [0.0, 0.0, -1.418], [0.0, 4.01, -1.418], [4.01, 0.0, -1.418], [4.01, 4.01, -1.418], [0.0, 2.005, 0.0], [0.0, 6.015, 0.0], [4.01, 2.005, 0.0], [4.01, 6.015, 0.0], [2.005, 6.015, 1.418], [2.005, 2.005, 1.418], [6.015, 6.015, 1.418], [6.015, 2.005, 1.418], [2.005, 0.0, 2.835], [2.005, 4.01, 2.835], [6.015, 0.0, 2.835], [6.015, 4.01, 2.835], [4.01, 4.01, 4.253], [4.01, 0.0, 4.253], [8.019, 4.01, 4.253], [8.019, 0.0, 4.253], [3.981, 6.012, 5.66], [4.007, 1.995, 5.675], [8.023, 6.018, 5.653], [8.005, 2.003, 5.673], [6.005, 5.988, 7.03], [1.994, 1.969, 7.082], [6.004, 2.002, 7.109], [1.984, 6.022, 7.1], [5.957, 7.961, 8.459], [2.045, 3.987, 8.458], [6.05, 4.035, 8.496], [1.934, -0.011, 8.556], [3.99, 0.076, 9.921], [0.077, 3.993, 9.888], [4.031, 4.125, 9.898], [7.89, 7.921, 9.953], [7.665, 1.96, 11.32], [4.105, 2.117, 11.294], [0.136, 5.887, 11.404], [3.873, 6.106, 11.433], [1.879, 1.988, 11.842], [1.954, 6.092, 12.924], [5.85, 2.24, 12.937], [6.65, 4.688, 13.132], [5.948, 7.832, 13.234], [2.089, 3.771, 13.237], [0.2, 0.737, 13.329], [4.332, 4.754, 13.318], [2.542, 0.405, 13.32], [0.216, 6.919, 14.733], [4.239, 2.922, 14.747], [7.464, 2.389, 14.771], [0.399, 4.606, 14.794], [4.341, 0.601, 14.853], [3.503, 6.304, 14.855], [1.841, 2.126, 14.944], [5.88, 6.138, 14.92], [6.015, 7.862, 16.497], [2.023, 3.852, 16.512], [6.693, 4.468, 16.479], [2.617, 0.454, 16.507], [5.813, 2.171, 16.511], [1.787, 6.176, 16.518], [4.35, 4.638, 16.449], [0.277, 0.664, 16.404], [5.851, 6.126, 18.125], [1.843, 2.116, 18.125], [4.339, 0.617, 18.131], [0.342, 4.64, 18.157], [3.524, 6.286, 18.145], [7.543, 2.289, 18.136], [4.16, 2.973, 18.136], [0.139, 6.998, 18.128], [5.991, 7.829, 19.791], [1.989, 3.822, 19.798], [6.652, 4.473, 19.798], [2.648, 0.469, 19.809], [5.817, 2.141, 19.767], [1.8, 6.161, 19.78], [4.316, 4.657, 19.827], [0.31, 0.657, 19.831], [5.838, 6.127, 21.44], [1.835, 2.122, 21.463], [4.352, 0.608, 21.49], [0.34, 4.629, 21.47], [3.477, 6.323, 21.474], [7.497, 2.309, 21.468], [4.193, 2.929, 21.459], [0.166, 6.952, 21.469], [6.009, 7.79, 23.127], [2.004, 3.841, 23.091], [6.627, 4.452, 23.097], [2.611, 0.454, 23.112], [5.843, 2.121, 23.168], [1.796, 6.183, 23.194], [4.303, 4.676, 23.078], [0.283, 0.662, 23.097]]}}, {"contact_face": "(001)", "contact_strains_percent": [4.0, 1.3], "area_angstrom2": 96.5, "formula": "As42Ga50Ge52Ni60", "electron_barrier_eV": 0.78, "hole_barrier_eV": 0.45, "interface_energy_J_per_m2": 1.31, "k_mesh": [4, 4, 1], "largest_force_eV_per_angstrom": 0.088, "relaxation_settled": true, "thickest_mixed_layer_angstrom": 0.7, "contact_atoms": 112, "contact_atoms_over_3.6_angstrom_from_the_semiconductors": 67, "structure_from_the_learned_potential": {"lattice_angstrom": [[4.01, 8.019, 0.0], [-8.019, 8.019, 0.0], [-0.405, -1.304, 37.06]], "species": ["Ge", "Ge", "Ge", "Ge", "Ge", "Ge", "Ge", "Ge", "Ge", "Ge", "Ni", "Ni", "Ni", "Ni", "Ni", "Ni", "Ni", "Ni", "Ni", "Ni", "Ga", "Ge", "Ge", "Ga", "Ga", "Ga", "Ga", "Ga", "Ga", "As", "As", "As", "As", "As", "As", "Ga", "Ga", "Ga", "Ga", "Ga", "Ga", "As", "As", "As", "As", "As", "As", "Ga", "Ga", "Ga", "Ga", "Ga", "Ga", "As", "As", "As", "As", "As", "As", "Ga", "Ga", "Ga", "Ga", "Ga", "Ga", "As", "As", "As", "As", "As", "As", "Ga", "Ga", "Ga", "Ga", "Ga", "Ga", "As", "As", "As", "As", "As", "As", "Ga", "Ga", "Ga", "Ga", "Ga", "Ga", "As", "As", "As", "As", "As", "As", "Ga", "Ga", "Ga", "Ga", "Ga", "Ga", "As", "As", "As", "As", "As", "As", "Ga", "Ga", "Ga", "Ni", "Ga", "Ga", "Ga", "Ni", "Ni", "Ni", "Ga", "Ni", "Ni", "Ni", "Ni", "Ni", "Ni", "Ge", "Ge", "Ge", "Ge", "Ge", "Ge", "Ge", "Ge", "Ge", "Ge", "Ni", "Ni", "Ni", "Ni", "Ni", "Ni", "Ni", "Ni", "Ni", "Ni", "Ge", "Ge", "Ge", "Ge", "Ge", "Ge", "Ge", "Ge", "Ge", "Ge", "Ni", "Ni", "Ni", "Ni", "Ni", "Ni", "Ni", "Ni", "Ni", "Ni", "Ge", "Ge", "Ge", "Ge", "Ge", "Ge", "Ge", "Ge", "Ge", "Ge", "Ni", "Ni", "Ni", "Ni", "Ni", "Ni", "Ni", "Ni", "Ni", "Ni", "Ge", "Ge", "Ge", "Ge", "Ge", "Ge", "Ge", "Ge", "Ge", "Ge", "Ni", "Ni", "Ni", "Ni", "Ni", "Ni", "Ni", "Ni", "Ni", "Ni"], "cartesian_positions_angstrom": [[-1.876, 12.804, -13.881], [-0.294, 1.545, -13.728], [-2.703, 6.494, -13.709], [0.429, 8.018, -13.612], [-5.191, 11.244, -13.599], [-2.804, 2.826, -12.64], [-2.024, 9.139, -12.565], [0.292, 4.2, -12.534], [-5.208, 7.538, -12.502], [-4.704, 13.923, -12.449], [-7.534, 8.019, -12.179], [-1.948, 4.992, -12.142], [-1.137, 11.4, -12.139], [-4.384, 9.71, -12.072], [0.944, 6.412, -11.945], [-2.463, 13.671, -11.785], [-0.783, 2.373, -11.527], [0.125, 9.155, -11.488], [-3.012, 7.334, -11.463], [-5.68, 12.02, -11.216], [2.376, 8.162, -11.145], [-3.31, 11.578, -11.137], [-4.098, 5.261, -11.092], [-6.477, 9.719, -10.704], [-1.15, 6.173, -10.213], [-1.237, 10.216, -9.801], [1.397, 5.972, -9.662], [1.474, 10.063, -9.652], [-5.959, 6.036, -9.538], [-2.028, 8.076, -8.747], [-6.02, 11.84, -8.699], [-2.009, 4.16, -8.605], [-6.046, 8.218, -8.581], [2.045, 7.982, -8.357], [-1.973, 12.002, -8.264], [-0.014, 3.937, -7.192], [-4.004, 8.072, -7.194], [-0.094, 7.984, -7.109], [-4.114, 11.981, -7.089], [-7.943, 8.012, -7.029], [-3.896, 4.066, -6.978], [0.005, 2.01, -5.663], [-0.013, 5.958, -5.715], [0.003, 10.008, -5.671], [-4.0, 6.102, -5.672], [-4.016, 10.004, -5.669], [-4.009, 13.999, -5.674], [-6.015, 6.015, -4.253], [-6.015, 10.024, -4.253], [2.005, 6.015, -4.253], [-2.005, 2.005, -4.253], [-2.005, 6.015, -4.253], [-2.005, 10.024, -4.253], [-6.015, 8.019, -2.835], [2.005, 4.01, -2.835], [2.005, 8.019, -2.835], [-2.005, 4.01, -2.835], [-2.005, 8.019, -2.835], [-2.005, 12.029, -2.835], [-4.01, 4.01, -1.418], [-4.01, 8.019, -1.418], [-4.01, 12.029, -1.418], [0.0, 0.0, -1.418], [0.0, 4.01, -1.418], [0.0, 8.019, -1.418], [-4.01, 6.015, 0.0], [-4.01, 10.024, 0.0], [-4.01, 14.034, 0.0], [0.0, 2.005, 0.0], [0.0, 6.015, 0.0], [0.0, 10.024, 0.0], [-2.005, 2.005, 1.418], [-2.005, 6.015, 1.418], [-2.005, 10.024, 1.418], [-6.015, 6.015, 1.418], [-6.015, 10.024, 1.418], [2.005, 6.015, 1.418], [-2.005, 4.01, 2.835], [-2.005, 8.019, 2.835], [-2.005, 12.029, 2.835], [-6.015, 8.019, 2.835], [2.005, 4.01, 2.835], [2.005, 8.019, 2.835], [0.0, 0.0, 4.253], [0.0, 4.01, 4.253], [0.0, 8.019, 4.253], [-4.01, 4.01, 4.253], [-4.01, 8.019, 4.253], [-4.01, 12.029, 4.253], [0.028, 2.0, 5.684], [0.087, 6.02, 5.686], [-0.062, 10.001, 5.705], [-4.039, 6.005, 5.654], [-3.974, 10.039, 5.671], [-4.068, 14.048, 5.669], [-1.972, 6.108, 6.955], [1.986, 9.915, 7.027], [-2.073, 14.003, 7.042], [-5.949, 10.09, 7.094], [-2.05, 9.99, 7.226], [2.042, 6.061, 7.247], [-1.965, 4.024, 8.23], [-5.854, 8.009, 8.377], [-2.273, 12.08, 8.617], [-2.256, 7.889, 8.627], [-5.76, 12.051, 8.676], [1.903, 8.079, 8.685], [0.127, 0.443, 9.544], [-0.006, 11.975, 9.533], [0.032, 4.017, 9.667], [-3.993, 11.71, 10.289], [-4.316, 7.54, 10.301], [-1.023, 9.065, 10.519], [-1.894, 2.661, 10.898], [-1.977, 6.921, 10.936], [1.219, 8.505, 10.971], [-1.33, 13.346, 10.969], [-3.954, 13.925, 11.086], [0.389, 2.164, 11.185], [1.864, 4.375, 11.407], [-6.529, 7.797, 11.557], [-3.189, 9.302, 11.598], [-0.073, 10.911, 11.65], [-0.797, 4.572, 11.813], [0.327, 6.568, 11.82], [-5.375, 10.065, 11.804], [-3.142, 5.162, 12.022], [-2.39, 11.499, 12.035], [3.237, 8.34, 12.208], [-5.657, 6.276, 13.141], [-2.433, 7.772, 13.142], [0.717, 9.324, 13.22], [-0.096, 2.989, 13.37], [-4.929, 12.808, 13.336], [-4.795, 8.538, 13.625], [-2.456, 3.618, 13.718], [-1.59, 10.051, 13.71], [0.778, 5.223, 13.752], [-3.905, 14.904, 13.808], [-2.79, 12.481, 14.322], [-1.194, 1.183, 14.465], [-3.613, 6.042, 14.329], [-5.944, 10.89, 14.334], [-0.386, 7.587, 14.387], [-0.493, 11.814, 14.917], [-6.804, 8.66, 14.924], [-1.308, 5.377, 14.9], [-3.663, 10.23, 14.877], [1.936, 6.963, 14.924], [-1.132, 9.132, 15.971], [-3.51, 13.963, 16.031], [-1.965, 2.738, 16.013], [-4.34, 7.567, 15.943], [1.282, 4.319, 16.015], [1.195, 8.486, 16.56], [-5.216, 5.311, 16.547], [0.381, 2.088, 16.559], [-2.031, 6.898, 16.535], [-4.404, 11.724, 16.544], [-0.033, 10.904, 17.188], [-6.398, 7.725, 17.187], [-0.818, 4.491, 17.177], [-3.216, 9.318, 17.158], [2.402, 6.097, 17.194], [-2.338, 11.56, 17.74], [3.284, 8.333, 17.742], [-3.142, 5.139, 17.739], [-5.534, 9.96, 17.732], [0.056, 6.736, 17.738], [0.736, 9.401, 18.814], [-5.668, 6.216, 18.822], [-0.069, 2.991, 18.813], [-2.469, 7.821, 18.796], [-4.876, 12.612, 18.822], [-1.598, 10.059, 19.373], [-3.994, 14.856, 19.383], [-2.382, 3.632, 19.356], [-4.787, 8.459, 19.366], [0.817, 5.229, 19.36], [-2.79, 12.468, 20.011], [-1.177, 1.214, 20.004], [-3.568, 6.064, 19.997], [-6.007, 10.838, 19.995], [-0.39, 7.643, 19.999], [-0.459, 11.843, 20.521], [-6.871, 8.595, 20.57], [-1.255, 5.389, 20.574], [-3.689, 10.23, 20.582], [1.927, 6.991, 20.56], [-1.133, 9.157, 21.63], [-3.555, 13.955, 21.662], [-1.904, 2.732, 21.619], [-4.332, 7.564, 21.631], [1.252, 4.302, 21.626], [1.19, 8.484, 22.208], [-5.19, 5.336, 22.166], [0.383, 2.068, 22.211], [-2.002, 6.936, 22.162], [-4.47, 11.716, 22.243], [0.024, 10.952, 22.759], [-6.393, 7.676, 22.826], [-0.785, 4.475, 22.854], [-3.236, 9.308, 22.849], [2.334, 6.053, 22.817]]}, "structure_relaxed_in_r2scan": {"lattice_angstrom": [[4.01, 8.019, 0.0], [-8.019, 8.019, 0.0], [-0.423, -1.301, 37.058]], "species": ["Ge", "Ge", "Ge", "Ge", "Ge", "Ge", "Ge", "Ge", "Ge", "Ge", "Ni", "Ni", "Ni", "Ni", "Ni", "Ni", "Ni", "Ni", "Ni", "Ni", "Ga", "Ge", "Ge", "Ga", "Ga", "Ga", "Ga", "Ga", "Ga", "As", "As", "As", "As", "As", "As", "Ga", "Ga", "Ga", "Ga", "Ga", "Ga", "As", "As", "As", "As", "As", "As", "Ga", "Ga", "Ga", "Ga", "Ga", "Ga", "As", "As", "As", "As", "As", "As", "Ga", "Ga", "Ga", "Ga", "Ga", "Ga", "As", "As", "As", "As", "As", "As", "Ga", "Ga", "Ga", "Ga", "Ga", "Ga", "As", "As", "As", "As", "As", "As", "Ga", "Ga", "Ga", "Ga", "Ga", "Ga", "As", "As", "As", "As", "As", "As", "Ga", "Ga", "Ga", "Ga", "Ga", "Ga", "As", "As", "As", "As", "As", "As", "Ga", "Ga", "Ga", "Ni", "Ga", "Ga", "Ga", "Ni", "Ni", "Ni", "Ga", "Ni", "Ni", "Ni", "Ni", "Ni", "Ni", "Ge", "Ge", "Ge", "Ge", "Ge", "Ge", "Ge", "Ge", "Ge", "Ge", "Ni", "Ni", "Ni", "Ni", "Ni", "Ni", "Ni", "Ni", "Ni", "Ni", "Ge", "Ge", "Ge", "Ge", "Ge", "Ge", "Ge", "Ge", "Ge", "Ge", "Ni", "Ni", "Ni", "Ni", "Ni", "Ni", "Ni", "Ni", "Ni", "Ni", "Ge", "Ge", "Ge", "Ge", "Ge", "Ge", "Ge", "Ge", "Ge", "Ge", "Ni", "Ni", "Ni", "Ni", "Ni", "Ni", "Ni", "Ni", "Ni", "Ni", "Ge", "Ge", "Ge", "Ge", "Ge", "Ge", "Ge", "Ge", "Ge", "Ge", "Ni", "Ni", "Ni", "Ni", "Ni", "Ni", "Ni", "Ni", "Ni", "Ni"], "cartesian_positions_angstrom": [[-1.84, 12.825, -13.869], [-0.291, 1.565, -13.717], [-2.694, 6.501, -13.718], [0.439, 8.031, -13.588], [-5.19, 11.238, -13.601], [-2.781, 2.82, -12.637], [-2.015, 9.111, -12.57], [0.304, 4.198, -12.538], [-5.246, 7.466, -12.536], [-4.704, 13.932, -12.446], [-7.539, 8.054, -12.16], [-1.947, 4.995, -12.161], [-1.096, 11.414, -12.155], [-4.431, 9.652, -12.12], [1.008, 6.403, -11.962], [-2.526, 13.621, -11.789], [-0.772, 2.374, -11.511], [0.12, 9.173, -11.488], [-3.072, 7.312, -11.516], [-5.659, 12.008, -11.23], [2.367, 8.171, -11.11], [-3.285, 11.436, -11.167], [-4.087, 5.241, -11.059], [-6.437, 9.7, -10.669], [-1.212, 6.15, -10.177], [-1.291, 10.238, -9.801], [1.32, 5.971, -9.662], [1.41, 10.095, -9.639], [-5.983, 6.027, -9.541], [-2.033, 8.096, -8.725], [-6.01, 11.861, -8.697], [-2.015, 4.172, -8.565], [-6.049, 8.213, -8.568], [2.031, 8.001, -8.367], [-1.946, 12.024, -8.22], [-0.001, 3.937, -7.185], [-3.999, 8.086, -7.192], [-0.11, 7.987, -7.109], [-4.104, 11.997, -7.091], [-7.956, 8.019, -7.03], [-3.891, 4.081, -6.942], [0.006, 2.012, -5.656], [-0.006, 5.96, -5.708], [0.006, 10.007, -5.662], [-3.998, 6.124, -5.654], [-4.02, 10.016, -5.666], [-4.01, 14.008, -5.669], [-6.015, 6.015, -4.253], [-6.015, 10.024, -4.253], [2.005, 6.015, -4.253], [-2.005, 2.005, -4.253], [-2.005, 6.015, -4.253], [-2.005, 10.024, -4.253], [-6.015, 8.019, -2.835], [2.005, 4.01, -2.835], [2.005, 8.019, -2.835], [-2.005, 4.01, -2.835], [-2.005, 8.019, -2.835], [-2.005, 12.029, -2.835], [-4.01, 4.01, -1.418], [-4.01, 8.019, -1.418], [-4.01, 12.029, -1.418], [0.0, 0.0, -1.418], [0.0, 4.01, -1.418], [0.0, 8.019, -1.418], [-4.01, 6.015, 0.0], [-4.01, 10.024, 0.0], [-4.01, 14.034, 0.0], [0.0, 2.005, 0.0], [0.0, 6.015, 0.0], [0.0, 10.024, 0.0], [-2.005, 2.005, 1.418], [-2.005, 6.015, 1.418], [-2.005, 10.024, 1.418], [-6.015, 6.015, 1.418], [-6.015, 10.024, 1.418], [2.005, 6.015, 1.418], [-2.005, 4.01, 2.835], [-2.005, 8.019, 2.835], [-2.005, 12.029, 2.835], [-6.015, 8.019, 2.835], [2.005, 4.01, 2.835], [2.005, 8.019, 2.835], [0.0, 0.0, 4.253], [0.0, 4.01, 4.253], [0.0, 8.019, 4.253], [-4.01, 4.01, 4.253], [-4.01, 8.019, 4.253], [-4.01, 12.029, 4.253], [0.026, 2.003, 5.678], [0.104, 6.014, 5.671], [-0.058, 10.001, 5.7], [-4.03, 5.997, 5.636], [-3.966, 10.047, 5.657], [-4.061, 14.049, 5.664], [-1.959, 6.102, 6.927], [1.988, 9.895, 7.037], [-2.055, 13.964, 7.026], [-5.941, 10.107, 7.078], [-2.055, 9.973, 7.216], [2.049, 6.079, 7.249], [-1.983, 4.027, 8.205], [-5.852, 8.002, 8.289], [-2.262, 12.058, 8.609], [-2.204, 7.871, 8.583], [-5.77, 12.073, 8.663], [1.942, 8.075, 8.71], [0.193, 0.484, 9.539], [-0.002, 11.947, 9.545], [0.014, 3.913, 9.626], [-4.003, 11.72, 10.267], [-4.341, 7.627, 10.218], [-1.027, 9.033, 10.505], [-1.909, 2.661, 10.936], [-2.083, 6.926, 10.937], [1.222, 8.512, 10.991], [-1.257, 13.373, 11.005], [-3.97, 13.958, 11.012], [0.379, 2.154, 11.206], [1.868, 4.437, 11.334], [-6.552, 7.792, 11.634], [-3.204, 9.332, 11.602], [-0.106, 10.905, 11.66], [-0.779, 4.557, 11.792], [0.241, 6.605, 11.835], [-5.397, 10.059, 11.804], [-3.129, 5.152, 12.044], [-2.392, 11.53, 12.037], [3.226, 8.346, 12.238], [-5.666, 6.275, 13.166], [-2.444, 7.79, 13.132], [0.716, 9.34, 13.22], [-0.059, 2.981, 13.368], [-4.934, 12.785, 13.287], [-4.806, 8.55, 13.659], [-2.432, 3.635, 13.728], [-1.594, 10.06, 13.718], [0.773, 5.233, 13.739], [-3.939, 14.896, 13.837], [-2.79, 12.5, 14.346], [-1.222, 1.189, 14.489], [-3.609, 6.055, 14.339], [-5.928, 10.901, 14.386], [-0.393, 7.604, 14.383], [-0.481, 11.804, 14.931], [-6.82, 8.645, 14.945], [-1.294, 5.372, 14.916], [-3.651, 10.226, 14.903], [1.928, 6.956, 14.941], [-1.134, 9.154, 15.974], [-3.527, 13.989, 16.04], [-1.979, 2.75, 16.02], [-4.345, 7.582, 15.949], [1.274, 4.349, 16.012], [1.176, 8.479, 16.574], [-5.229, 5.306, 16.541], [0.382, 2.088, 16.554], [-2.027, 6.9, 16.53], [-4.4, 11.726, 16.556], [-0.037, 10.907, 17.218], [-6.392, 7.723, 17.222], [-0.821, 4.491, 17.196], [-3.215, 9.314, 17.178], [2.398, 6.099, 17.213], [-2.347, 11.579, 17.752], [3.271, 8.358, 17.749], [-3.149, 5.163, 17.749], [-5.544, 9.982, 17.738], [0.047, 6.748, 17.752], [0.744, 9.386, 18.818], [-5.655, 6.205, 18.828], [-0.066, 2.975, 18.806], [-2.46, 7.814, 18.798], [-4.868, 12.599, 18.823], [-1.606, 10.073, 19.366], [-3.995, 14.864, 19.364], [-2.378, 3.639, 19.345], [-4.777, 8.479, 19.36], [0.814, 5.235, 19.348], [-2.791, 12.474, 20.033], [-1.171, 1.217, 20.028], [-3.567, 6.078, 20.008], [-6.018, 10.841, 19.998], [-0.392, 7.653, 20.014], [-0.443, 11.83, 20.522], [-6.859, 8.583, 20.573], [-1.249, 5.383, 20.577], [-3.69, 10.231, 20.607], [1.93, 6.982, 20.562], [-1.146, 9.172, 21.627], [-3.574, 13.962, 21.648], [-1.913, 2.745, 21.613], [-4.339, 7.588, 21.628], [1.248, 4.316, 21.616], [1.188, 8.469, 22.213], [-5.185, 5.34, 22.141], [0.37, 2.062, 22.197], [-2.002, 6.928, 22.151], [-4.469, 11.714, 22.28], [0.036, 10.945, 22.757], [-6.423, 7.657, 22.816], [-0.791, 4.479, 22.859], [-3.237, 9.312, 22.864], [2.343, 6.062, 22.805]]}}], "notes_on_the_results": {"notes": ["in cells 1, 2 and 3 the two interfaces together are rich in the semiconductor's anions, as the search could choose among a face's endings and add atoms; a real contact with fewer to draw on could have another barrier", "the search could add or remove atoms at the chemical potentials given, as if from a reservoir, and the interface energy includes what that gained; had the two crystals been their only source, with pure elements left over, the same cells would give 1.66 J/m², or less if those elements reacted in turn", "the calculated gap is 0.2 to 0.4 eV narrower than the measured one"]}, "run_times": ["structure search with the learned potential PET-MAD, 6 runs (142 to 219 atoms): 777 to 1,510 s each on 16 vCPUs (AMD EPYC).", "r²SCAN relaxation in our DFT code, 3 runs (204 to 212 atoms): 198 to 595 s each on 60 vCPUs (AMD EPYC).", "r²SCAN single point in our DFT code (212 atoms): 1,692 s on 60 vCPUs (AMD EPYC).", "r²SCAN single point in our DFT code, 2 runs (204 to 212 atoms): 350 to 447 s each on 60 vCPUs (AMD EPYC).", "r²SCAN relaxation in our DFT code (142 atoms): 220 s on 16 vCPUs (AMD EPYC).", "r²SCAN single point in our DFT code (142 atoms): 299 s on 16 vCPUs (AMD EPYC)."]}